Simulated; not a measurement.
{"formula": "Ti4SnO10", "space_group": "P-1", "property": "effective masses", "method": {"name": "r²SCAN without spin–orbit coupling or phonons, as the bare bands' conductivity masses, averaged over each edge's carriers at 300 K", "program": "The DFT code and BoltzTraP2 26.3.1", "known_error": "In our tests against HSE06 with spin–orbit coupling, r²SCAN's mean masses were 8% off for the electrons of 12 semiconductors and 13% off for the holes of nine, which were mostly too light."}, "notes": ["A carrier's mass is the harmonic mean over directions.", "The distance to the next band is the least at one k-point, among the states within 0.1 eV of the edge.", "The remaining notes are on the crystal's structure and ground state.", "The gap in r²SCAN is typically 20 to 30% too narrow, by our tests."], "structure": {"cell": {"a": 4.641, "b": 5.525, "c": 12.885, "alpha": 101.91, "beta": 90.05, "gamma": 90.03}, "sites": [["Ti", "1a", 0, 0, 0], ["Ti", "1e", 0.5, 0.5, 0], ["Ti", "2i", 0.0006, 0.5774, 0.4009], ["Ti", "2i", 0.4835, 0.9136, 0.5986], ["Ti", "2i", 0.4972, 0.2968, 0.1996], ["Sn", "2i", 0.0023, 0.7988, 0.2011], ["O", "2i", 0.1949, 0.3458, 0.4625], ["O", "2i", 0.1959, 0.1449, 0.6542], ["O", "2i", 0.2004, 0.5324, 0.265], ["O", "2i", 0.1998, 0.7443, 0.0555], ["O", "2i", 0.1988, 0.9362, 0.8642], ["O", "2i", 0.3018, 0.2481, 0.0624], ["O", "2i", 0.2985, 0.6488, 0.6614], ["O", "2i", 0.3084, 0.8442, 0.4604], ["O", "2i", 0.3179, 0.0449, 0.2625], ["O", "2i", 0.3171, 0.4443, 0.8607]], "relaxed_in": "r²SCAN", "starting_structure": "a calculated one from the Materials Project"}, "values": {"electron_mass_mₑ": 1.7, "electron_masses_by_direction_mₑ": {"at 2° from [110]": 0.87, "at 12° from [1−11]": 2.0, "at 31° from [1−1−1]": 6.0}, "electron_density_of_states_mass_mₑ": 2.0, "effective_density_of_conduction_states_at_300_K_per_cm3": 7e+19, "conduction_bottom_at": "Γ", "distance_to_the_next_conduction_band_eV": 0.07, "hole_mass_mₑ": 2.0, "hole_masses_by_direction_mₑ": {"at 12° from the normal to the bc plane": 1.7, "at 20° from the normal to the ac plane": 1.8, "at 16° from c": 2.7}, "hole_density_of_states_mass_mₑ": 2.0, "effective_density_of_valence_states_at_300_K_per_cm3": 7e+19, "valence_top_at": "Γ", "distance_to_the_next_valence_band_eV": 0.03}, "ground_state": {"method": "r²SCAN", "program": "dft", "energy_above_hull_meV_per_atom": 30, "magnetic_order": "none"}, "run_times": {"this_property": ["r²SCAN single point with band energies, 5 runs (30 atoms, 32 k-points): from 23 s (bands at 91 k-points) to 35 s (bands at 320 k-points) on 16 vCPUs (AMD EPYC), summing to 2.5 min.", "BoltzTraP2, band interpolation and Boltzmann transport (30 atoms, 9 bands, 629 irreducible k-points): 11 s on 4 vCPUs (AMD EPYC).", "Together these used 41 vCPU-minutes."]}}